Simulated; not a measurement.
{"material": "amorphous Ge₄₁Sn₁₃Se₂₇Te₁₉", "family": "selector and phase-change alloys", "design": {"base": "Ge", "second": "Te", "second_percent": 19, "third": "Sn", "third_percent": 13, "fourth": "Se", "fourth_percent": 27}, "nominal_atomic_percent": {"Ge": 41.0, "Se": 27.0, "Sn": 13.0, "Te": 19.0}, "method": "One cell of this glass, which learned potentials quenched from the melt and DFT then relaxed. One cell's values scatter about the glass's. The melts were cooled under a load, which was chosen to bring six trial glasses near their measured densities. So fast a quench leaves more disorder than a real glass has, and the composition may really crystallise or unmix. VASP then calculated the cells in r²SCAN+rVV10 at one k-point, without spin. A cell counts as relaxed if no force is over 0.15 eV/Å. A learned potential proposes how the ions follow a strain or a field, and directions in which it slides are pinned. That can leave one cell's modulus a fifth too high. The moduli are Voigt's averages, an upper bound. Neighbours are counted within 0.4 Å of the sum of their covalent radii but not across four-membered rings, and their means are over the atoms. The mean bond length averages each kind of bond's median. The formation energy is from the elements' crystals and molecules, whose runs had their own cutoff and k-meshes, with no correction. The electrons' responses are plain r²SCAN's. The spectrum is of independent electrons on a finer mesh, with the empty bands raised by HSE06's shift. Tauc's line is fitted where α is 100,000 to 400,000 per cm. The index is at 1550 nm, from that spectrum alone. The index leaves out the defects' absorption, below the Tauc gap or under 0.25 eV in r²SCAN. A nearly gapless cell's index can be a fifth from the others'.", "check_against_measurements": {"summary": "Against measurements on chalcogenide films and glasses, this method's mean error, and its root-mean-square error in a change, were: density 3% low and 4% (32 cases, and 1 with no value); Young's modulus 14% low and 20% (32 cases); index 7% high and 11% (18 cases); dielectric constant κ 4% high and 24% (8 cases, and 2 with no value); Tauc gap 22% low and 29% (27 cases). Over amorphous materials of all sorts, they were 1% high and 2% for 50 bond lengths, and 1% high and 13% for 53 coordination numbers. Between like materials the Tauc gap did no better than predicting no change. There were too few cases to judge dielectric constant κ. No formation energy or thermal conductivity was compared.", "properties": {"density": {"bar": "met", "least_change_taken_as_resolved": "10%"}, "Young's modulus": {"bar": "missed, with an error in a change of 20%, against a bar of 13% and 44% for predicting no change", "least_change_taken_as_resolved": "22%"}, "refractive index": {"bar": "missed, with an error in a change of 11%, against a bar of 3.5% and 22% for predicting no change", "least_change_taken_as_resolved": "13%"}, "mean bond length": {"bar": "missed, with an error in a change of 2.7% among films, against a bar of 2% and 22% for predicting no change", "least_change_taken_as_resolved": "4%"}, "mean coordination number": {"bar": "missed, with an error in a change of 13% (15% among films), against a bar of 10% and 69% for predicting no change", "least_change_taken_as_resolved": "17%"}}, "failed": {"Tauc gap, between like materials": "an error in a change of 29%, against a bar of 9% and 24% for predicting no change"}}, "atoms_in_the_cell": {"Ge": 41, "Se": 27, "Sn": 13, "Te": 19}, "density_g_per_cm3": 5.348, "youngs_modulus_gpa": 30.7, "mean_coordination": 3.08, "mean_bond_length_angstrom": 2.642, "formation_energy_ev_per_atom": -0.084, "refractive_index": 4.383, "tauc_gap_ev": 0.533, "bulk_modulus_gpa": 24.335, "shear_modulus_gpa": 11.902, "hse06_gap_between_levels_at_gamma_ev": 0.696, "failures": ["It gave no response to a field. Its Born charges missed their sum rule by over 0.1 e an atom, as a stalled run's can, and it is left out."], "structure_from_the_learned_potential": {"cubic_cell_side_angstrom": 14.102, "positions_angstrom": {"Ge": [[12.99, 11.196, 3.658], [13.171, 2.279, 3.744], [9.912, 5.54, 7.325], [4.378, 5.773, 0.498], [2.864, 3.524, 9.335], [7.718, 8.227, 8.877], [6.588, 7.031, 6.904], [4.107, 13.853, 10.115], [3.876, 2.007, 11.0], [5.931, 9.983, 9.405], [11.391, 9.881, 13.86], [5.657, 3.204, 12.234], [6.246, 13.293, 3.905], [3.111, 0.214, 1.74], [9.74, 0.499, 9.057], [3.193, 9.692, 6.913], [8.438, 6.323, 10.523], [14.086, 9.636, 5.242], [8.027, 2.376, 12.006], [6.819, 5.11, 3.323], [9.3, 7.926, 1.994], [9.463, 9.725, 7.747], [10.26, 8.919, 5.432], [10.78, 2.626, 4.575], [11.315, 4.253, 10.749], [9.46, 2.784, 10.019], [12.481, 12.777, 11.977], [9.019, 0.032, 6.748], [8.367, 12.935, 10.403], [11.382, 10.876, 9.027], [4.515, 5.537, 6.595], [0.278, 6.711, 0.487], [10.672, 4.891, 13.087], [6.176, 11.929, 7.864], [0.926, 8.825, 1.78], [2.328, 2.457, 0.791], [9.786, 12.592, 3.267], [2.388, 5.961, 9.693], [12.383, 4.978, 0.783], [8.359, 11.749, 6.802], [4.709, 11.316, 2.204]], "Se": [[7.925, 11.358, 4.47], [0.036, 5.955, 10.007], [5.754, 9.009, 5.93], [10.854, 6.39, 9.705], [8.091, 0.05, 12.556], [2.403, 12.155, 2.625], [10.654, 11.291, 11.382], [0.182, 0.205, 3.971], [8.074, 6.076, 5.237], [0.741, 10.905, 7.13], [0.714, 2.401, 8.905], [7.996, 0.08, 2.197], [4.265, 3.261, 7.393], [7.023, 0.957, 5.725], [11.098, 5.266, 2.79], [6.854, 7.131, 1.82], [3.563, 9.669, 9.465], [6.299, 14.017, 9.082], [11.864, 0.977, 11.804], [9.054, 3.33, 14.028], [0.71, 3.779, 4.727], [6.406, 10.941, 11.57], [1.857, 8.509, 4.082], [11.206, 3.349, 6.896], [2.004, 5.374, 13.491], [10.753, 0.162, 5.095], [11.336, 11.127, 5.466]], "Sn": [[3.833, 11.904, 12.096], [13.801, 4.614, 7.373], [8.064, 2.377, 3.583], [2.077, 13.649, 8.179], [13.424, 6.341, 3.73], [10.627, 0.837, 0.136], [1.327, 10.957, 14.089], [1.986, 1.399, 5.582], [13.821, 9.586, 9.301], [6.816, 8.769, 13.337], [13.947, 3.551, 11.339], [4.796, 8.403, 3.401], [2.798, 7.608, 11.866]], "Te": [[12.583, 7.615, 6.308], [12.736, 12.392, 0.464], [7.824, 4.272, 8.621], [1.944, 1.224, 12.534], [13.922, 8.521, 12.659], [5.127, 3.028, 0.678], [0.575, 12.036, 10.745], [4.153, 12.316, 6.295], [8.72, 10.439, 0.87], [4.202, 5.442, 3.984], [3.983, 9.148, 0.339], [9.789, 7.336, 13.366], [11.987, 13.436, 8.44], [5.132, 13.262, 0.314], [13.234, 2.488, 1.068], [4.233, 1.497, 3.775], [12.323, 8.903, 2.334], [5.544, 5.857, 12.076], [2.261, 6.713, 7.169]]}}, "structure_relaxed_by_dft": {"cubic_cell_side_angstrom": 14.126, "positions_angstrom": {"Ge": [[13.107, 11.134, 3.597], [13.154, 2.247, 3.758], [9.925, 5.409, 7.306], [4.274, 5.713, 0.491], [2.806, 3.558, 9.319], [7.706, 8.269, 8.889], [6.587, 7.101, 6.879], [4.055, 13.88, 10.101], [3.814, 2.015, 10.987], [5.919, 10.053, 9.48], [11.585, 9.909, 13.791], [5.65, 3.142, 12.236], [6.294, 13.61, 3.961], [3.137, 0.236, 1.884], [9.759, 0.347, 9.163], [3.173, 9.685, 6.945], [8.396, 6.277, 10.459], [14.065, 9.522, 5.236], [8.006, 2.225, 12.007], [6.933, 5.396, 3.093], [9.406, 8.024, 1.932], [9.465, 9.724, 7.656], [10.131, 8.869, 5.295], [10.764, 2.573, 4.67], [11.269, 4.183, 10.764], [9.453, 2.673, 10.028], [12.506, 12.774, 11.86], [9.038, 0.005, 6.836], [8.364, 12.759, 10.494], [11.382, 10.855, 8.991], [4.522, 5.593, 6.582], [0.345, 6.625, 0.415], [10.6, 4.789, 13.096], [6.184, 11.978, 7.904], [1.143, 8.698, 1.767], [2.239, 2.429, 0.821], [9.832, 12.653, 3.322], [2.378, 5.976, 9.78], [12.41, 4.88, 0.665], [8.344, 11.771, 6.771], [4.844, 11.352, 2.243]], "Se": [[7.862, 11.512, 4.426], [0.004, 5.948, 10.093], [5.781, 9.085, 5.882], [10.81, 6.312, 9.652], [8.133, 14.021, 12.622], [2.52, 12.156, 2.786], [10.614, 11.271, 11.317], [0.146, 0.182, 4.031], [8.044, 6.082, 5.229], [0.693, 10.802, 7.122], [0.673, 2.424, 8.856], [8.095, 0.481, 2.379], [4.226, 3.306, 7.378], [7.044, 1.013, 5.952], [11.058, 5.245, 2.648], [6.881, 7.646, 1.931], [3.547, 9.71, 9.49], [6.296, 14.035, 9.199], [11.816, 0.927, 11.844], [9.006, 3.179, 14.027], [0.641, 3.766, 4.789], [6.221, 11.138, 11.601], [1.736, 8.242, 4.21], [11.289, 3.228, 7.035], [2.077, 5.313, 13.33], [10.794, 0.141, 5.202], [11.256, 11.092, 5.186]], "Sn": [[3.557, 12.436, 12.454], [13.761, 4.673, 7.417], [7.974, 2.645, 3.924], [2.064, 13.58, 8.137], [13.384, 6.247, 3.665], [10.558, 0.639, 0.17], [1.523, 11.064, 0.205], [1.941, 1.421, 5.639], [13.779, 9.482, 9.307], [6.992, 8.979, 13.213], [13.903, 3.507, 11.309], [4.686, 8.559, 3.426], [3.084, 7.642, 11.889]], "Te": [[12.445, 7.573, 6.232], [12.807, 12.407, 0.34], [7.796, 4.164, 8.607], [1.913, 1.136, 12.569], [0.188, 8.567, 12.644], [5.034, 2.976, 0.644], [0.614, 11.944, 10.703], [4.134, 12.355, 6.346], [8.991, 10.559, 0.768], [4.313, 5.572, 3.952], [4.228, 9.499, 0.204], [9.858, 7.288, 13.353], [12.068, 13.402, 8.482], [5.265, 13.474, 0.479], [13.171, 2.345, 1.078], [4.228, 1.668, 3.833], [12.527, 8.877, 2.183], [5.714, 5.796, 12.259], [2.257, 6.737, 7.231]]}}, "run_times": ["melt and quench on a learned NEP in LAMMPS, and an anneal on PET-MAD-S 1.6, 6 runs (100 atoms): 995 to 1,108 s each on 4 vCPUs (AMD EPYC).", "r²SCAN+rVV10 relaxation in VASP, 6 runs (100 atoms): 713 to 1,773 s each on 16 vCPUs (AMD EPYC).", "r²SCAN response to a field in VASP, 3 runs (100 atoms): 1,937 to 5,387 s each on 16 vCPUs (AMD EPYC, Intel Xeon).", "r²SCAN+rVV10 elastic constants in VASP, 6 runs (100 atoms): 838 to 1,175 s each on 16 vCPUs (AMD EPYC, Intel Xeon).", "HSE06 levels in VASP, 4 runs (100 atoms): 145 to 200 s each on 16 vCPUs (AMD EPYC, Intel Xeon).", "r²SCAN optical spectrum in VASP, 4 runs (100 atoms): 420 to 727 s each on 16 vCPUs (AMD EPYC).", "r²SCAN+rVV10 force constants in VASP, 2 runs (100 atoms): 492 to 801 s each on 16 vCPUs (AMD EPYC).", "r²SCAN response to a field in VASP, with no result: 107 s on 16 vCPUs (AMD EPYC)."]}